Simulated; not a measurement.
{"title": "On fluorinated wurtzite ZnO(10-10), with 11.9 F per nm², one Zn atom takes 1 OH in exchange for the surface's halide", "sort": "ligand exchange", "process": "A model of a step in thermal atomic layer etching. Materials and reagents are varied systematically, so this pair needn't be a known or workable etch.", "surface": "fluorinated wurtzite ZnO(10-10), with 11.9 F per nm². The reacting atom is one of the top Zn atoms, chosen for its bonds to F. It starts with 4 F and 1 O as neighbours, of which no F is terminal.", "notation": "Each energy is that of its equation's right side less the left, so it's negative where energy is released. What isn't in square brackets is a gas.", "series": [{"series": "On fluorides and fluorinated surfaces, a metal atom takes 1 OH in exchange for the surface's halide", "what_changes": "the surface", "here": "fluorinated wurtzite ZnO(10-10), with 11.9 F per nm²"}, {"series": "On fluorinated wurtzite ZnO(10-10), with 11.9 F per nm², one Zn atom takes 1 of an anionic ligand in exchange for the surface's halide", "what_changes": "the ligand", "here": "OH"}, {"series": "On fluorinated wurtzite ZnO(10-10), with 11.9 F per nm², one Zn atom takes one OH after another", "what_changes": "their number", "here": 1}], "method": {"slab": "The slab was cut from the bulk crystal, with 4 bilayers, of which the lowest 2 are held. Some of the top layer's O were each exchanged for two F, at places that were sought with the learned potential PET-MAD and ranked in r²SCAN+rVV10. That layer is an oxyfluoride, with about a quarter of the F below the surface. Its back has the same ending, which is held too. For this record DFT relaxed all but the 72 held atoms of the slab's 144 (Zn₆₄O₄₈F₃₂), in a periodic cell of 12.23 by 12.23 Å at 116° (1.34 nm²) that is 32.5 Å high.", "dft": "Plane-wave PAW DFT in our DFT code, with a cutoff of 570 eV (around which the plane waves fade out), the Γ point alone, Gaussian smearing of 0.02 eV and a dipole correction. Each gas is one molecule in a box, at the same cutoff. Structures were converged on r²SCAN+rVV10's own forces, to 0.03 eV/Å unless a doubt says otherwise, by our optimiser, in which a learned potential only chooses the next point. Each energy is then a single point with a search for lower electronic states, magnetic ones included. The values in HSE06-D3(BJ), rev-vdW-DF2, RPBE and ωB97M-V are such single points on r²SCAN+rVV10's structures, and not those methods' own minima or saddles. RPBE has no dispersion term, so can put a state that dispersion binds, as it does a large adsorbed molecule, far too high.", "search": "Each changed surface was searched with the potential PET-MAD-S 1.6, learned from r²SCAN without spin, with D3(BJ) added, in 144 to 624 relaxations from random starts, short hot dynamics, ligands placed anew and hops of anions. Only forms in which every ligand is whole and bonded to the reacting atom, and no other metal atom has moved by over 1.6 Å, were counted. Those counts include a deeper search, from new starts and with more moves of anions, for the surface without its Zn atom and 2 F. The vacancy was also searched without the limit on moves, which gained 0.1 eV at most. Molecules' shapes and spins were searched with the learned potential OrbMol-v2. DFT relaxed the lowest one or few of each, and its own lowest is given. A lower form may exist."}, "known_errors": ["This sort missed our check against the temperatures at which chlorosilanes and TiCl₄ begin to etch fluoride powders, which tests only an order. Over 17 cases, the energy of an atom's whole removal from one flat face in r²SCAN+rVV10 put 28 of 38 like pairs (74%) in the measured order, where the mark was 75% and chance gives 50%. Those cases rest on seven slabs, and no other ligand or sort of surface was tested.", "A search with twice the effort and another seed led DFT to a form of one of the changed surfaces over 0.1 eV lower in 11 of 46 repeated cases (by up to 1.33 eV). Those repeats were made without any deeper search. On halides, slabs with 1.5 to 2.1 times the atoms changed 12 cases' energies by 0.076 eV on average (2.1% of their mean size), and by at most 0.22. VASP, on the same structures and where it found the same total moments, changed 26 cases' energies by 0.035 eV on average (1.3% of their mean size), and by at most 0.18. A finer k-mesh changed 24 cases' energies by 0.007 eV on average (0.2% of their mean size), and by at most 0.08.", "With two or more ligands on the atom, one search alone can miss a far lower form. ", "Molecules and crystals passed our check of the changes between like cases, against measured or tabulated enthalpies, which include the vibrations that these energies lack. r²SCAN+rVV10's mean errors, with their shares of the enthalpies' mean size, were 0.17 eV (5%) for 19 sublimations of halides, 0.10 eV (9%) for 13 gaseous dimers and adducts, 0.31 eV (33%) for 9 gas reactions that each exchange two to four F for Cl (half of it from InF₃ alone) and 0.33 eV (35%) for 4 reactions that form gaseous acetylacetonates. In the first two groups its values mostly lie above the enthalpies. On r²SCAN+rVV10's structures the four shares were 4, 8, 50 and 52% in HSE06-D3(BJ); 11, 10, 39 and 46% in rev-vdW-DF2; 43, 42, 41 and 53% in RPBE; 4, 5, 35 and 24% in ωB97M-V.", "Energies are electronic ones, extrapolated to no smearing, with no zero-point, thermal or entropy terms and no spin–orbit coupling. They hold for this slab and coverage, and the slab's size wasn't varied for this case.", "These are differences between minima. No barrier was calculated, nor any decomposition of the ligands, and each gas is the one written molecule, though some would condense or form larger ones."], "values": [{"quantity": "energy to take up the last ligand from its acid", "definition": "[the starting surface] + H₂O → [the surface with 1 OH on its Zn atom and 1 F fewer] + HF", "eV": {"r²SCAN+rVV10": 0.01, "HSE06-D3(BJ)": -0.02, "rev-vdW-DF2": -0.03, "RPBE": 0.08, "ωB97M-V": -0.02}, "agreement": "The 4 methods with dispersion lie on both sides of zero, and span 0.04 eV."}, {"quantity": "energy for the atom to leave with its ligands", "definition": "[the surface with 1 OH on its Zn atom and 1 F fewer] → [the surface without its Zn atom and 2 F] + ZnF(OH)", "eV": {"r²SCAN+rVV10": 3.04, "HSE06-D3(BJ)": 2.9, "rev-vdW-DF2": 2.51, "RPBE": 1.62, "ωB97M-V": 2.99}, "agreement": "The 4 methods with dispersion agree on the sign, and span 0.53 eV, or 17% of r²SCAN+rVV10's value. RPBE, without dispersion, has the same sign as r²SCAN+rVV10."}, {"quantity": "energy for the atom to leave as its plain halide", "definition": "[the starting surface] → [the surface without its Zn atom and 2 F] + ZnF₂", "eV": {"r²SCAN+rVV10": 2.76, "HSE06-D3(BJ)": 2.6, "rev-vdW-DF2": 2.21, "RPBE": 1.41, "ωB97M-V": 2.68}, "agreement": "The 4 methods with dispersion agree on the sign, and span 0.55 eV, or 20% of r²SCAN+rVV10's value. RPBE, without dispersion, has the same sign as r²SCAN+rVV10."}, {"quantity": "energy of the whole removal from this site", "definition": "[the starting surface] + H₂O → [the surface without its Zn atom and 2 F] + ZnF(OH) + HF", "eV": {"r²SCAN+rVV10": 3.05, "HSE06-D3(BJ)": 2.87, "rev-vdW-DF2": 2.47, "RPBE": 1.7, "ωB97M-V": 2.97}, "agreement": "The 4 methods with dispersion agree on the sign, and span 0.58 eV, or 19% of r²SCAN+rVV10's value. RPBE, without dispersion, has the same sign as r²SCAN+rVV10."}], "notes": ["Around the vacancy, 1 of the surface's own O has changed site. That state's energy includes this, on which the methods can differ much."], "states": {"about": "All of these are r²SCAN+rVV10's, unless a key names another method. An atom's number is its place in the cell, and a bonded neighbour is any atom within about 1.3 times the sum of the covalent radii. A slab's gap and edges are those of the whole thin slab at its k-points, surface states and underside included, so they aren't the material's own. Where a molecule has no bound empty level, its LUMO is a state of its box. The dipole is the whole cell's, and is positive where its positive end is on top. Numbers differ from state to state. Positions are those of the reacting atom, its ligands and their bonded neighbours, or of the atoms around a vacancy, with the vacuum along +z.", "each": [{"state": "the starting surface", "formula": "Zn₆₄O₄₈F₃₂", "bonded_neighbours_Å": {"Zn131": "F139 1.92, F144 1.94, F122 2.08, F107 2.23, O117 2.01"}, "bonds_that_tie_it_to_the_surface_Å": {"Zn131": [1.92, 1.94, 2.01, 2.08, 2.23]}, "bader_charges_e": {"Zn131": 1.46}, "gap_eV": {"r²SCAN+rVV10": 1.79, "HSE06-D3(BJ)": 3.08}, "band_edges_from_the_vacuum_eV": {"r²SCAN+rVV10": {"highest_filled": -7.93, "lowest_empty": -6.14}, "HSE06-D3(BJ)": {"highest_filled": -8.88, "lowest_empty": -5.8}}, "dipole_e_Å": -0.04, "positions_Å": "F107 -1.09 4.79 15.83; O117 0.61 7.13 16.27; F122 1.87 4.48 16.88; Zn131 0.19 5.58 17.47; F139 -0.90 4.21 18.26; F144 0.99 6.71 18.82"}, {"state": "the surface with 1 OH on its Zn atom and 1 F fewer", "formula": "Zn₆₄HO₄₉F₃₁", "other_starts_relaxed_by_dft_lie_higher_by_eV": [0.06, 0.13, 0.2], "bonded_neighbours_Å": {"Zn130": "O144 1.93, O116 2.00, F143 1.96, F121 2.10, F138 2.28"}, "bonds_that_tie_it_to_the_surface_Å": {"Zn130": [1.96, 2.0, 2.1, 2.28]}, "ligands'_bonds_to_metal_atoms_Å": ["OH: O144–Zn130 1.93, O144–Zn135 1.96"], "rise_from_its_starting_place_Å": 0.03, "bader_charges_e": {"Zn130": 1.42, "O144": -1.22, "sum over the ligands": -0.63}, "gap_eV": {"r²SCAN+rVV10": 1.79, "HSE06-D3(BJ)": 3.08}, "band_edges_from_the_vacuum_eV": {"r²SCAN+rVV10": {"highest_filled": -7.6, "lowest_empty": -5.81}, "HSE06-D3(BJ)": {"highest_filled": -8.54, "lowest_empty": -5.46}}, "dipole_e_Å": 0.21, "positions_Å": "O116 0.61 7.13 16.28; F121 1.86 4.49 16.89; Zn130 0.18 5.60 17.50; Zn135 -1.45 2.51 17.63; F138 -1.09 4.72 15.81; F143 1.02 6.74 18.84; O144 -1.03 4.32 18.28; H145 -1.15 4.43 19.23"}, {"state": "H₂O", "formula": "H₂O", "bonded_neighbours_Å": {"H1": "O2 0.96"}, "bader_charges_e": {"H1": 0.57, "O2": -1.14}}, {"state": "HF", "formula": "HF", "bonded_neighbours_Å": {"H1": "F2 0.92"}, "bader_charges_e": {"H1": 0.72, "F2": -0.72}}, {"state": "the surface without its Zn atom and 2 F", "formula": "Zn₆₃O₄₈F₃₀", "other_starts_relaxed_by_dft_lie_higher_by_eV": [0.12, 0.54, 0.57], "bonded_neighbours_Å": {"F141": "Zn113 2.04, Zn101 2.05, Zn132 2.16", "F122": "Zn110 1.92, Zn115 1.98", "Zn113": "O126 1.84, O97 1.94, F124 1.99, F141 2.04", "Zn112": "O127 1.84, O95 1.94, F124 1.99, F106 2.04", "Zn101": "O99 1.93, O79 1.94, O76 1.96, F141 2.05", "Zn135": "O128 1.86, O120 1.96, F139 1.93, F106 2.23", "Zn91": "O78 1.94, O96 1.94, O76 1.95, F106 2.04", "O117": "Zn90 1.93, Zn109 1.94, Zn132 1.97, Zn130 2.05"}, "gap_eV": {"r²SCAN+rVV10": 1.8, "HSE06-D3(BJ)": 3.09}, "dipole_e_Å": 0.03, "positions_Å": "Zn91 -0.54 4.08 14.19; Zn101 1.22 6.85 14.25; Zn112 -2.98 5.39 16.13; Zn113 -1.09 8.41 16.19; O117 2.30 10.07 16.04; F122 2.46 4.15 17.10; Zn135 -1.55 2.36 17.23; F141 0.70 7.43 16.14"}, {"state": "ZnF(OH)", "formula": "ZnHOF", "bonded_neighbours_Å": {"Zn1": "F2 1.72, O3 1.74"}, "bader_charges_e": {"Zn1": 1.28, "F2": -0.7, "O3": -1.15}, "homo_lumo_gap_eV": {"r²SCAN+rVV10": 5.47, "HSE06-D3(BJ)": 6.62}, "positions_Å": "Zn1 8.10 8.30 7.79; F2 8.52 8.30 6.12; O3 7.71 8.43 9.48; H4 7.47 7.59 9.88"}, {"state": "ZnF₂", "formula": "ZnF₂", "bonded_neighbours_Å": {"Zn1": "F3 1.71, F2 1.71"}, "bader_charges_e": {"Zn1": 1.36, "F3": -0.68}}]}, "run_times": ["r²SCAN+rVV10 relaxation in our DFT code, with the learned potential PET-MAD choosing the steps, 12 runs (141 to 145 atoms): 41 to 150 s each on 16 vCPUs (AMD EPYC, Intel Xeon, Intel Xeon 6975P-C).", "r²SCAN+rVV10 single point in our DFT code, with a search for lower electronic states, 12 runs (141 to 145 atoms): 67 to 282 s each on 16 vCPUs (AMD EPYC, Intel Xeon, Intel Xeon 6975P-C).", "search for low forms with the learned potential PET-MAD and D3(BJ), 6 runs (141 to 145 atoms): 1,635 to 4,819 s each on 16 vCPUs (AMD EPYC).", "search for low forms with the learned potential PET-MAD and D3(BJ) (144 atoms): 1,918 s on 32 vCPUs (AMD EPYC).", "rev-vdW-DF2 single point in our DFT code, with a search for lower electronic states, 4 runs (141 to 145 atoms): 48 to 162 s each on 16 vCPUs (AMD EPYC, Intel Xeon 6975P-C).", "RPBE single point in our DFT code, with a search for lower electronic states, 4 runs (141 to 145 atoms): 33 to 51 s each on 16 vCPUs (AMD EPYC, AMD EPYC 9R45).", "HSE06-D3(BJ) single point in our DFT code, with a search for lower electronic states (144 atoms): 15 s on one H200.", "ωB97M-V single point in our DFT code, with a search for lower electronic states (144 atoms): 29 s on one H200.", "HSE06-D3(BJ) single point in our DFT code, with a search for lower electronic states, 3 runs (141 to 145 atoms): 345 to 1,039 s each on 16 vCPUs (AMD EPYC, Intel Xeon).", "ωB97M-V single point in our DFT code, with a search for lower electronic states, 3 runs (141 to 145 atoms): 937 to 1,263 s each on 16 vCPUs (AMD EPYC).", "search for a molecule's low forms with the learned potential OrbMol-v2, 4 runs (2 to 4 atoms): 8 to 16 s each on 8 vCPUs (AMD EPYC, Intel Xeon).", "r²SCAN+rVV10 relaxation of a molecule in our DFT code, with the learned potential OrbMol-v2 choosing the steps, 4 runs (2 to 4 atoms): 12 to 23 s each on 16 vCPUs (AMD EPYC).", "r²SCAN+rVV10 single point of a molecule in our DFT code, with a search for lower electronic states, 4 runs (2 to 4 atoms): 30 to 85 s each on 8 vCPUs (AMD EPYC, Intel Xeon).", "rev-vdW-DF2 single point of a molecule in our DFT code, with a search for lower electronic states, 4 runs (2 to 4 atoms): 16 to 62 s each on 8 vCPUs (AMD EPYC, Intel Xeon).", "RPBE single point of a molecule in our DFT code, with a search for lower electronic states, 4 runs (2 to 4 atoms): 9 to 37 s each on 8 vCPUs (AMD EPYC, Intel Xeon).", "HSE06-D3(BJ) single point of a molecule in our DFT code, with a search for lower electronic states, 4 runs (2 to 4 atoms): 19 to 77 s each on 8 vCPUs (AMD EPYC, Intel Xeon).", "ωB97M-V single point of a molecule in our DFT code, with a search for lower electronic states, 4 runs (2 to 4 atoms): 60 to 314 s each on 8 vCPUs (AMD EPYC, Intel Xeon)."]}